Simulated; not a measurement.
{"formula": "YWO4", "space_group": "Cmmm", "property": "surface energy and band edges", "of": {"face": "(0 1 0)", "termination": "O, with YWO2 at 1.23 Å beneath it as cut"}, "method": {"name": "r²SCAN+U (U = 3 eV on W) on a slab, with HSE06 for the band edges that are marked so", "program": "dft", "known_error": "Magnets with a gap are untested, and on ten faces of other crystals ionisation energies were on average 0.8 eV too low in r²SCAN and 0.4 eV off in HSE06, and up to 1.7 and 1.1 too low. No slab in those tests had a U."}, "notes": ["Those differ slightly, which adds to the error of any difference between the runs, and can by itself fail a check.", "The slab was started in the crystal's magnetic order, and no other was tried at the face.", "The band edges are the crystal's own, and leave out the face's states in the gap.", "The moments are sizes, for each element's outermost atoms, however deep those lie. Each is within a sphere whose radius is about 0.4 of its atom's shortest bond, so a change in that bond at the face changes the value by that alone.", "The cut breaks 8.9 Y–O (2.26 Å) bonds per nm², for the two new faces together.", "In the slab's middle, the orbitals that have a U started from the crystal's own filling. Near its faces they went on from a thinner slab's, which had started from that too. The free atoms were slightly shaken. The outer ions' other fillings weren't searched, and one may lie lower.", "The slab is bare and stoichiometric. A learned potential (PET-OMat) chose its cut and starting positions, from which r²SCAN+U relaxed it, with its middle held. A reconstruction may have been missed.", "The values leave out spin–orbit coupling.", "The remaining notes are on the crystal's structure and ground state.", "The gap in r²SCAN+U may be too narrow, but a U on Mo or W can also open a gap in a crystal that is really a metal.", "The magnetic orders were compared without spin–orbit coupling, which is strong on W, and can change which is lowest.", "r²SCAN+U can choose the wrong magnetic order, or give one to a crystal that really has none.", "A U can give moments to a compound with one d electron that really has none, as it does the metal SrVO₃, and VO₂, whose ions really pair."], "caution": "Some of these results are doubtful; see the notes after them.", "values": {"surface_energy_J_per_m2": 0.92, "ionisation_energy_eV": 6.14, "electron_affinity_eV": 4.24, "ionisation_energy_hse06_eV": 5.89, "electron_affinity_hse06_eV": 4.15, "gap_at_face_eV": 0.7, "filled_surface_states_above_valence_top_eV": 1.06, "empty_surface_states_below_conduction_bottom_eV": 0.14, "tensile_surface_stress_averaged_over_directions_N_per_m": 1.5, "outer_atoms_move_out_from_slab_middle_A": {"O": 0.02}, "moment_within_spheres_of_topmost_atoms_μB": {"W": 0.45}, "their_moment_within_spheres_in_the_crystal_μB": {"W": 0.44}}, "structure": {"cell": {"a": 6.79, "b": 6.983, "c": 3.308}, "sites": [["Y", "2a", 0, 0, 0], ["W", "2c", 0.5, 0, 0.5], ["O", "4h", 0.2215, 0, 0.5], ["O", "4i", 0, 0.3241, 0]], "relaxed_in": "r²SCAN+U (U = 3 eV on W)", "starting_structure": "a calculated one from the Alexandria database", "slab": {"atoms": 48, "thickness_A": 27.9, "surface_cell": {"a": 3.31, "b": 6.79, "gamma": 90.0}}}, "ground_state": {"method": "r²SCAN+U", "program": "dft", "energy_above_hull_meV_per_atom": 74, "magnetic_order": "antiferromagnetic"}, "notes_on_the_results": {"notes": ["In HSE06 the crystal and the slab may have their open shells in different states, so its band edges are less sure.", "The surface stress isn't converged with thickness: a thinner slab gives 2.5 N/m.", "The remaining notes are on the crystal's structure and ground state.", "Another structure of this formula, one built by analogy in space group P2/c, lies 70 meV per atom below the crystal.", "A U works against bonds between atoms of Mo or W, and favours moments in their place. In this crystal, atoms of Mo or W have moments, and their polyhedra share edges or faces. Not all such neighbours really bond. But if these do, their moments, their couplings and the gap may be false, and a form with shorter bonds may be more stable. An oxide may also seem much more stable than it is: of 36 with such moments, the U lowered the energy above the hull in 28, and by over 100 meV per atom in 11."]}, "run_times": {"this_property": ["The learned potential PET-OMat, first guess at the structure, which DFT may not use (24 atoms): 8 s on 4 vCPUs (AMD EPYC).", "The learned potential PET-OMat, screening and relaxations of candidate slabs, 5 runs: from 10 s (at most 96 atoms) to 12 min (at most 200 atoms, 8 faces) on 16 vCPUs, summing to 22 min.", "r²SCAN+U relaxation in a fixed cell, 9 runs (spin-polarised): from 35 s (24 atoms, 42 k-points, 6 steps) to 9.4 min (144 atoms, 6 k-points, cell with vacuum, 7 steps) on 16 vCPUs (AMD EPYC), summing to 27 min.", "r²SCAN+U relaxation in a fixed cell (216 atoms, 3 k-points, spin-polarised, cell with vacuum, 8 steps): 7.0 min on 32 vCPUs (AMD EPYC).", "r²SCAN+U single point, 3 runs (24 atoms, spin-polarised): from 23 s (42 k-points) to 31 s (54 k-points) on 4 vCPUs (AMD EPYC), summing to 80 s.", "r²SCAN+U single point, 10 runs (spin-polarised): from 14 s (24 atoms, 135 k-points) to 4.7 min (216 atoms, 3 k-points, cell with vacuum) on 16 vCPUs (AMD EPYC), summing to 16 min.", "r²SCAN+U single point with band energies, 3 runs (spin-polarised, cell with vacuum): from 2.3 min (48 atoms, 45 k-points, bands at 38 k-points) to 14 min (216 atoms, 3 k-points, bands at 11 k-points) on 16 vCPUs (AMD EPYC), summing to 26 min.", "r²SCAN+U single point with band energies (24 atoms, 30 k-points, bands at 1 k-point, spin-polarised): 25 s on 4 vCPUs (AMD EPYC).", "HSE06 single point with band energies (24 atoms, 30 k-points, bands at 4 k-points, spin-polarised): 52 s on 16 vCPUs (AMD EPYC).", "PBEsol+U single point, 2 runs (24 atoms, 18 k-points, spin-polarised): 9 to 23 s each on 4 vCPUs (Intel Xeon).", "PBEsol+U search for the lowest filling of the orbitals (24 atoms, 18 k-points, spin-polarised, light settings): 56 s on 4 vCPUs (Intel Xeon Platinum 8488C).", "HSE06 single point with band energies (24 atoms, 30 k-points, bands at 4 k-points, spin-polarised): 3.3 min on 16 vCPUs (AMD EPYC).", "HSE06 single point (24 atoms, 15 k-points, spin-polarised, cell with vacuum): 21 min on 16 vCPUs (AMD EPYC).", "HSE06 single point, 2 runs (2 k-points, spin-polarised, cell with vacuum): 49 min (96 atoms) and 4.2 h (144 atoms) on 32 vCPUs.", "Together these used 197 vCPU-hours.", "These runs were for 3 cuts of its faces together."]}}